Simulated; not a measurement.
{"material": "amorphous Ge₄₁Te₅₉", "family": "infrared chalcogenide glasses", "design": {"base": "Ge", "second": "Te", "second_percent": 59, "third": null, "third_percent": 0, "fourth": null, "fourth_percent": 0}, "nominal_atomic_percent": {"Ge": 41.0, "Te": 59.0}, "method": "One cell of this glass, which learned potentials quenched from the melt and DFT then relaxed. One cell's values scatter about the glass's. The melts were cooled under a load, which was chosen to bring six trial glasses near their measured densities. So fast a quench leaves more disorder than a real glass has, and the composition may really crystallise or unmix. VASP then calculated the cells in r²SCAN+rVV10 at one k-point, without spin. A cell counts as relaxed if no force is over 0.15 eV/Å. A learned potential proposes how the ions follow a strain or a field, and directions in which it slides are pinned. That can leave one cell's modulus a fifth too high. The moduli are Voigt's averages, an upper bound. Neighbours are counted within 0.4 Å of the sum of their covalent radii but not across four-membered rings, and their means are over the atoms. The mean bond length averages each kind of bond's median. The formation energy is from the elements' crystals and molecules, whose runs had their own cutoff and k-meshes, with no correction. The electrons' responses are plain r²SCAN's. The spectrum is of independent electrons on a finer mesh, with the empty bands raised by HSE06's shift. Tauc's line is fitted where α is 100,000 to 400,000 per cm. The index is at 1550 nm, from that spectrum alone. The index leaves out the defects' absorption, below the Tauc gap or under 0.25 eV in r²SCAN. A nearly gapless cell's index can be a fifth from the others'.", "check_against_measurements": {"summary": "Against measurements on chalcogenide films and glasses, this method's mean error, and its root-mean-square error in a change, were: density 3% low and 4% (32 cases, and 1 with no value); Young's modulus 14% low and 20% (32 cases); index 7% high and 11% (18 cases); dielectric constant κ 4% high and 24% (8 cases, and 2 with no value); Tauc gap 22% low and 29% (27 cases). Over amorphous materials of all sorts, they were 1% high and 2% for 50 bond lengths, and 1% high and 13% for 53 coordination numbers. Between like materials the Tauc gap did no better than predicting no change. There were too few cases to judge dielectric constant κ. No formation energy or thermal conductivity was compared.", "properties": {"density": {"bar": "met", "least_change_taken_as_resolved": "10%"}, "Young's modulus": {"bar": "missed, with an error in a change of 20%, against a bar of 13% and 44% for predicting no change", "least_change_taken_as_resolved": "22%"}, "refractive index": {"bar": "missed, with an error in a change of 11%, against a bar of 3.5% and 22% for predicting no change", "least_change_taken_as_resolved": "13%"}, "mean bond length": {"bar": "missed, with an error in a change of 2.7% among films, against a bar of 2% and 22% for predicting no change", "least_change_taken_as_resolved": "4%"}, "mean coordination number": {"bar": "missed, with an error in a change of 13% (15% among films), against a bar of 10% and 69% for predicting no change", "least_change_taken_as_resolved": "17%"}}, "failed": {"Tauc gap, between like materials": "an error in a change of 29%, against a bar of 9% and 24% for predicting no change"}}, "atoms_in_the_cell": {"Ge": 41, "Te": 59}, "density_g_per_cm3": 5.473, "youngs_modulus_gpa": 25.538, "mean_coordination": 2.8, "mean_bond_length_angstrom": 2.714, "formation_energy_ev_per_atom": 0.065, "refractive_index": 4.47, "tauc_gap_ev": 0.468, "bulk_modulus_gpa": 19.342, "shear_modulus_gpa": 9.976, "hse06_gap_between_levels_at_gamma_ev": 0.628, "failures": ["It gave no response to a field. Its gap in r²SCAN is under 0.25 eV, which is too narrow for a finite field."], "structure_from_the_learned_potential": {"cubic_cell_side_angstrom": 14.605, "positions_angstrom": {"Ge": [[10.836, 7.054, 14.07], [1.815, 7.906, 5.971], [8.247, 0.189, 4.07], [9.121, 4.049, 1.815], [6.642, 9.072, 9.966], [1.818, 10.36, 5.961], [10.748, 3.376, 8.631], [11.031, 1.302, 11.474], [8.712, 11.72, 10.66], [3.252, 9.4, 10.611], [3.756, 13.6, 9.726], [10.47, 5.56, 7.355], [6.87, 12.453, 6.312], [4.925, 11.247, 3.344], [8.46, 7.046, 7.275], [13.226, 14.249, 3.198], [10.797, 11.256, 1.341], [12.68, 8.385, 6.268], [5.632, 1.31, 12.996], [8.872, 4.206, 4.303], [0.677, 2.095, 5.284], [11.761, 0.547, 0.457], [11.492, 10.521, 8.716], [0.165, 1.13, 1.827], [3.362, 11.853, 13.754], [11.523, 7.249, 3.067], [6.959, 10.578, 0.214], [8.536, 14.478, 14.601], [5.123, 5.407, 6.294], [7.623, 4.751, 13.312], [3.734, 3.187, 9.322], [0.632, 9.947, 9.437], [2.648, 2.932, 3.983], [0.441, 6.657, 0.218], [5.544, 1.262, 6.921], [9.456, 14.513, 8.031], [1.534, 5.008, 3.176], [14.49, 2.099, 9.789], [2.266, 2.598, 13.326], [3.207, 9.452, 0.224], [8.049, 8.035, 11.646]], "Te": [[7.114, 5.283, 8.83], [12.136, 9.064, 0.757], [1.365, 12.741, 0.678], [1.51, 7.023, 8.413], [14.496, 14.236, 5.476], [4.635, 7.622, 9.15], [8.612, 10.046, 8.492], [14.548, 13.922, 11.659], [5.273, 12.705, 0.822], [3.832, 7.057, 4.6], [13.939, 3.253, 3.234], [10.967, 12.985, 9.777], [5.49, 3.71, 12.097], [2.867, 0.948, 7.983], [8.475, 11.045, 2.439], [9.991, 2.157, 13.867], [12.944, 9.868, 10.87], [3.297, 7.644, 12.794], [9.129, 5.828, 10.725], [5.416, 14.074, 4.858], [12.394, 3.636, 10.757], [5.773, 10.073, 6.033], [5.366, 10.912, 11.326], [0.503, 7.524, 12.392], [6.032, 1.49, 1.05], [9.184, 6.783, 1.678], [11.309, 4.853, 4.977], [8.887, 2.11, 10.005], [8.351, 2.204, 5.969], [14.294, 7.079, 4.689], [10.747, 12.852, 13.857], [10.532, 8.981, 5.004], [9.685, 9.834, 12.478], [6.498, 7.195, 13.514], [14.342, 11.706, 13.32], [2.475, 4.588, 7.319], [12.26, 7.073, 8.484], [1.21, 8.667, 1.751], [5.094, 3.118, 4.804], [1.623, 3.848, 10.94], [2.205, 11.348, 3.616], [9.371, 12.821, 5.614], [14.325, 1.686, 13.903], [14.174, 3.391, 7.343], [5.32, 8.962, 1.792], [12.774, 5.42, 0.545], [2.339, 4.883, 0.625], [6.855, 13.61, 8.651], [3.352, 0.203, 12.318], [11.908, 1.532, 7.209], [13.874, 10.7, 6.878], [7.42, 6.352, 4.909], [7.4, 14.204, 12.165], [12.797, 11.715, 2.987], [6.483, 4.225, 1.278], [2.719, 0.978, 2.229], [3.624, 11.19, 7.677], [1.087, 12.623, 9.295], [10.949, 0.909, 3.045]]}}, "structure_relaxed_by_dft": {"cubic_cell_side_angstrom": 14.717, "positions_angstrom": {"Ge": [[10.946, 7.116, 14.145], [1.78, 7.89, 5.968], [8.22, 0.329, 4.184], [9.097, 4.096, 1.878], [6.746, 8.987, 10.123], [1.818, 10.366, 5.849], [10.889, 3.351, 8.735], [10.805, 1.243, 11.654], [8.707, 11.755, 10.669], [3.313, 9.545, 10.747], [3.629, 13.622, 9.613], [10.76, 5.598, 7.461], [6.788, 12.674, 6.428], [5.057, 11.396, 3.22], [8.685, 6.993, 7.477], [13.336, 14.254, 3.294], [10.932, 11.362, 1.414], [12.823, 8.483, 6.173], [5.794, 1.252, 12.897], [8.832, 4.327, 4.405], [0.587, 2.118, 5.322], [11.942, 0.741, 0.613], [11.435, 10.688, 8.757], [0.193, 0.994, 1.799], [3.423, 11.867, 13.722], [11.668, 7.336, 3.013], [7.06, 10.629, 0.23], [8.667, 14.621, 0.218], [5.073, 5.546, 6.418], [7.726, 4.706, 13.425], [3.729, 3.148, 9.319], [0.405, 10.056, 9.361], [2.615, 2.941, 4.066], [0.472, 6.701, 0.123], [5.583, 1.415, 7.009], [9.378, 14.685, 8.127], [1.487, 4.991, 3.125], [14.606, 1.952, 9.836], [2.478, 2.534, 13.367], [3.282, 9.497, 0.159], [8.199, 8.125, 11.875]], "Te": [[7.455, 5.465, 9.237], [12.234, 9.148, 0.727], [1.457, 12.82, 0.559], [1.572, 7.063, 8.475], [14.566, 14.34, 5.611], [4.65, 7.748, 9.204], [8.718, 9.82, 8.463], [0.024, 14.011, 11.812], [5.31, 12.774, 0.713], [3.763, 7.023, 4.556], [14.028, 3.182, 3.164], [10.927, 13.136, 9.879], [5.649, 3.693, 12.046], [2.89, 0.918, 7.923], [8.558, 11.223, 2.486], [10.031, 2.281, 14.158], [12.877, 10.005, 10.912], [3.424, 7.648, 12.863], [9.536, 6.02, 11.057], [5.391, 14.319, 4.962], [12.491, 3.428, 10.887], [5.599, 10.322, 6.17], [5.564, 10.906, 11.455], [0.639, 7.575, 12.396], [5.925, 1.492, 0.854], [9.31, 6.817, 1.661], [11.317, 4.945, 4.99], [8.882, 2.267, 10.043], [8.392, 2.339, 6.09], [14.399, 7.032, 4.641], [10.979, 13.137, 14.16], [10.655, 9.089, 4.903], [9.693, 10.107, 12.66], [6.625, 7.179, 13.704], [14.461, 11.72, 13.361], [2.35, 4.578, 7.372], [12.415, 7.32, 8.484], [1.238, 8.713, 1.655], [5.08, 3.245, 4.87], [1.644, 3.727, 11.019], [2.26, 11.478, 3.547], [9.289, 13.009, 5.682], [14.6, 1.768, 13.983], [14.224, 3.385, 7.449], [5.368, 9.049, 1.823], [12.904, 5.44, 0.414], [2.361, 4.913, 0.587], [6.783, 13.752, 8.795], [3.49, 0.103, 12.251], [11.981, 1.486, 7.269], [14.033, 10.807, 6.816], [7.465, 6.517, 5.183], [7.833, 14.345, 12.352], [12.974, 11.706, 3.062], [6.456, 4.217, 1.231], [2.682, 0.795, 2.567], [3.468, 11.274, 7.735], [0.825, 12.8, 9.315], [11.035, 0.83, 3.202]]}}, "run_times": ["melt and quench on a learned NEP in LAMMPS, and an anneal on PET-MAD-S 1.6, 6 runs (100 atoms): 1,029 to 1,489 s each on 4 vCPUs (AMD EPYC).", "r²SCAN+rVV10 relaxation in VASP, 5 runs (100 atoms): 427 to 947 s each on 16 vCPUs (AMD EPYC).", "r²SCAN response to a field in VASP, 2 runs (100 atoms): 2,420 to 4,039 s each on 16 vCPUs (AMD EPYC, Intel Xeon).", "r²SCAN+rVV10 force constants in VASP, 2 runs (100 atoms): 514 to 825 s each on 16 vCPUs (AMD EPYC).", "r²SCAN+rVV10 elastic constants in VASP, 5 runs (100 atoms): 837 to 1,385 s each on 16 vCPUs (AMD EPYC, Intel Xeon).", "HSE06 levels in VASP, 3 runs (100 atoms): 156 to 191 s each on 16 vCPUs (AMD EPYC, Intel Xeon).", "r²SCAN optical spectrum in VASP, 3 runs (100 atoms): 464 to 550 s each on 16 vCPUs (AMD EPYC, Intel Xeon).", "r²SCAN response to a field in VASP, with no result: 56 s on 16 vCPUs (Intel Xeon)."]}